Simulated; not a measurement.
{"formula": "SrAsP2", "space_group": "C2/m", "property": "band gap", "method": {"name": "HSE06, without phonons or spin–orbit coupling", "program": "dft", "known_error": "In our tests HSE06 closed several narrow gaps, of up to 0.3 eV, and an optical one of 0.75 eV. A zero can also be false where the real crystal has a lower symmetry."}, "caution": "The crystal's structure or ground state is in some doubt; see the notes after the results.", "structure": {"cell": {"a": 9.352, "b": 7.482, "c": 5.803, "beta": 113.03}, "sites": [["Sr", "4i", 0.1572, 0, 0.3424], ["As", "4i", 0.4945, 0, 0.2107], ["P", "8j", 0.1474, 0.2391, 0.8196]], "relaxed_in": "r²SCAN", "starting_structure": "a calculated one from the Open Quantum Materials Database"}, "values": {"band_gap_eV": 0.0}, "ground_state": {"method": "r²SCAN", "program": "dft", "energy_above_hull_meV_per_atom": 35, "band_gap_eV": 0.0, "magnetic_order": "none"}, "notes_on_the_results": {"notes": ["The bands touch, cross or nearly do, so any gap is under 0.05 eV.", "The band edges aren't followed once the gap has closed, so how far the bands overlap or have crossed is unknown.", "The remaining notes are on the crystal's structure and ground state.", "The ground state's bands, in r²SCAN, touch or overlap only slightly, and that functional can close a real gap."]}, "run_times": {"this_property": ["HSE06 single point with band energies (8 atoms, 80 k-points, bands at 4 k-points): 16 s on 16 vCPUs (AMD EPYC)."]}}